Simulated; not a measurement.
{"formula": "CaPd4Ga2Al", "space_group": "R-3m", "property": "orbital make-up of the electronic states", "method": {"name": "r²SCAN, with Löwdin's projections of the states", "program": "our DFT code", "known_error": "In our tests on 61 crystals, our DFT code and VASP agreed within 0.05 eV on a centre and 1 point on a share nine times in ten, but another choice of orbitals often changes a share by 10 to 60% of itself, and typically moves a centre by 0.1 eV, or by 0.3 for an early metal's d and 0.7 for a metal's p."}, "notes": ["Our DFT code projects the states on free atoms' orbitals, made orthogonal by Löwdin's method, and our own script averages over energy, so counts and shares are approximate.", "A shell's centre is the mean energy of the middle 80% of its filled states, over all its element's atoms, and its marks are the means around their 10% and 90% points. Its count includes its share of the bonds, so a formally empty shell has one too.", "Energies are from the Fermi level, and states are counted down to −12 eV, or −17 for Ga 4s, Ga 4p and Al 3p. A shell may have gaps between its marks, so its centre is a mean and needn't be a level. Weight in a distant band can pull a mark far out, and the centre too.", "Densities of states are of both spins, and are converged to about 5%, except beside narrow peaks and in dips. Those at the Fermi level are averaged over about 0.1 eV, so beside a steep edge they take in its tail.", "The rest of the states lies in shells that aren't named, such as most elements' outer s, or in no orbital, as between the atoms. Most metals' empty p shells aren't projected on, so their neighbours' counts and shares take in part of that weight.", "The empty d shell of Ca is projected on for the shares, and not for the counts.", "The d shell of Ca is wide enough to take in part of the neighbours' states, so its weight at the Fermi level can be too high."], "values": {"filled_shells": {"Pd 4d": {"electrons_per_atom": 9.4, "centre_eV": -3.61, "lower_mark_eV": -5.3, "upper_mark_eV": -2.2}, "Ga 4s": {"electrons_per_atom": 1.2, "centre_eV": -6.93, "lower_mark_eV": -8.8, "upper_mark_eV": -2.0}, "Ga 4p": {"electrons_per_atom": 2.3, "centre_eV": -3.21, "lower_mark_eV": -6.2, "upper_mark_eV": -0.5}, "Al 3p": {"electrons_per_atom": 2.0, "centre_eV": -4.55, "lower_mark_eV": -8.2, "upper_mark_eV": -0.8}}, "states_at_the_fermi_level_per_eV_per_atom": 0.39, "mean_states_per_eV_per_atom_in_ranges_from_the_fermi_level": {"−1.5 to 0 eV": 0.35, "−0.3 to 0 eV": 0.35, "0 to 0.3 eV": 0.39, "0 to 1.5 eV": 0.37}, "shares_at_the_fermi_level_percent": {"Pd 4d": 29, "Ga 4p": 28, "Ca 3d": 12, "Al 3p": 8, "Ga 4s": 5, "the rest": 17}, "states_at_the_fermi_level_per_eV_per_atom_of_its_element": {"Ca 3d": 0.39, "Pd 4d": 0.23, "Ga 4s": 0.084, "Ga 4p": 0.44, "Al 3p": 0.25}}, "structure": {"cell": {"a": 4.314, "c": 25.177}, "sites": [["Ca", "3a", 0, 0, 0], ["Pd", "6c", 0, 0, 0.1339], ["Pd", "6c", 0, 0, 0.4041], ["Ga", "6c", 0, 0, 0.2438], ["Al", "3b", 0, 0, 0.5]], "relaxed_in": "r²SCAN", "starting_structure": "a calculated one from the Alexandria database"}, "ground_state": {"method": "r²SCAN", "program": "our DFT code", "energy_above_hull_meV_per_atom": 102, "magnetic_order": "none"}, "notes_on_the_results": {"notes": ["Within 1.5 eV of the Fermi level the density of states, per eV and atom and averaged over about 0.1 eV, is highest (0.47) at −0.70 eV. Within 1.5 eV of the Fermi level it is lowest (0.27) at −1.05 eV."]}, "run_times": {"this_property": ["Our DFT code, r²SCAN single point with density of states, 2 runs (8 atoms, 10×10×10 k-mesh, 18×18×18 k-mesh for the density of states): 28 to 30 s each on 16 vCPUs (AMD EPYC).", "Of these, the runs added for the analysis of the shells (methods run: r²SCAN) used 7.5 vCPU-minutes.", "Of these, the runs added for the analysis of the Fermi level (methods run: r²SCAN) used 8.0 vCPU-minutes.", "A calculation may also rest on runs that weren't added for it."]}}